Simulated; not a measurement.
{"step": "Ti(NH3)Cl* → Ti(NH2)Cl* + H*", "face": "TiN(100)", "about": "Part of a network of reactions for the thermal atomic layer deposition of TiN on itself. The slab was cut from the crystal at rev-vdW-DF2's lattice (a = 4.230 Å), and is 6.4 Å thick, with its lowest 50% of atoms held and N and Ti outermost. In rev-vdW-DF2 it had the lowest surface energy of 6 endings with the film's own formula, of 6 low-index faces that aren't polar, each in its smallest cell. In rev-vdW-DF2's tests of this slab with Cl, CO and an adatom, a finer k-mesh than the energies' moved an energy of adsorption by up to 0.03 eV (1.4%), a wider cell (where the site was the same) by 0.010 eV (0.5%), and more held layers by 0.12 eV (6.2%), where the percentages are of those energies' mean size. Its low work function can bring the program's warning of density in the vacuum, but 7.5 Å more vacuum moved the energies of NH₃, NH₂ and Br by under 0.001 eV (0.1% of their binding). Vibrations are taken on a rigid slab, so by the reduced mass the stretch of a bond to one of its N, other than H's, can be a quarter or more too low.", "method": "Plane-wave PAW DFT in our DFT code. rev-vdW-DF2 made the structures and vibrations, from starts that learned potentials proposed, and r²SCAN+rVV10, optB88-vdW and RPBE are single points on those structures. optB88-vdW is close kin to rev-vdW-DF2, so their agreement shows little, and RPBE has no dispersion, so it binds large fragments too weakly. A star marks what is adsorbed. Each fragment is alone in its cell on a clean face, where a film that grows is crowded and rough. Energies are electronic, with no zero-point energy unless they say so. The slab is Ti48N48, with its lowest 48 atoms held, in a cell of 1.07 nm² by 22.5 Å, with a dipole correction. Its k-mesh is 2×2 shifted for structures and 3×3 for energies, which are extrapolated from a Gaussian smearing of 0.2 eV. Each energy had a search for lower electronic states. rev-vdW-DF2's also tested for a magnet, and the other methods have spin only where it found one. Wavenumbers are with the slab held still, so by the reduced mass the stretch of a bond to one of its atoms is too low, by up to about half where that atom is much the lighter. Reactants and products are each at their lowest found, and apart, from runs that aren't among those timed here. Atoms count as bonded within 1.22 times the sum of their covalent radii plus 0.1 Å, and hollows of different stacking aren't told apart.", "search": "The learned potential PET-MAD began 18 scans and 40 guesses with the bonds half made, and refined the lowest, which it also tried at 24 other places. Another learned potential climbed from 32 copies of the lowest tops. DFT tried 3 of the lowest paths, and a lower one may exist. Moves between sites and conformers are taken to be faster than the step. One calculator jumped between all these structures, which is the likely cause of any warning on its trajectory's energy.", "known_errors": ["Against 15 barriers of small molecules on Ru, Rh, Ir and NiAl, derived from measurements (three are those of functionals that match molecular beams, one of them RPBE), the mean absolute error was 0.41 eV (46% of the mean size) in rev-vdW-DF2, 0.50 (55%) in r²SCAN+rVV10, 0.35 (39%) in optB88-vdW and 0.16 (18%) in RPBE. On average rev-vdW-DF2 put the 7 from the gas 0.56 eV (77%) too low, the 5 splittings on the surface 0.29 eV (31%) too low and the 3 recombinations 0.28 eV (22%) too high. In rev-vdW-DF2, 29 differences between them of over 0.2 eV (0.87 on average) were 58% off, and 86% had the right sign. So rev-vdW-DF2 missed our pass mark (0.2 eV and 25%, with differences under 50% off and 85% right in sign). RPBE met it. Trends between faces are barely tested. No measured case had a halogen, a precursor or a large ligand, or was on Mo or a silicide.", "In all 26 whole reactions that were checked against tabulated enthalpies (of metal halides, carbonyls and RuO₄), all four methods put the way from the gaseous precursor to the film too far uphill, by a mean 1.6 to 1.9 eV a molecule (47% to 57% of the mean size). Their spread doesn't show this error, and how it's shared among the steps is unknown.", "A random 162 steps were searched again on PET-MAD alone, about three times as hard and from another seed. In rev-vdW-DF2 its top was over 0.1 eV lower (about 14% of a typical barrier) in 24, and that much higher in 11. Only 10 of the lower ones were converged saddles that lead to the products, and those were at most 0.5 eV lower.", "As a test of the program alone, VASP made r²SCAN+rVV10 single points on the same structures for 1099 steps of smaller fragments without spin. Its barriers differed from our DFT code's by a mean 0.004 eV (0.6% of their mean size), and by at most 0.03."], "outcome": "The top is a saddle that was converged on DFT's forces, with a negative curvature along its mode. DFT relaxations from its two sides gave the structures before and after it. Those could stop at 0.05 eV/Å, so either may be a shelf and no true minimum.", "top_above_the_reactants_eV": {"rev-vdW-DF2": 0.39, "r²SCAN+rVV10": 0.48, "optB88-vdW": 0.44, "RPBE": 0.65, "range": "0.26 eV, 53% of their mean size (0.09 eV without RPBE)"}, "reaction_energy_eV": {"rev-vdW-DF2": -0.81, "r²SCAN+rVV10": -1.01, "optB88-vdW": -0.92, "RPBE": -0.67, "range": "0.34 eV, 40% of their mean size (0.20 eV without RPBE)", "signs": "agree"}, "rates": {"about": "By transition-state theory, at kT/h over the highest in free energy of the top and the two sides, with no tunnelling, diffusion or count of equivalent paths. Where two fragments meet, a constant is per site, and is to be multiplied by both coverages. The adsorbate's atoms vibrate harmonically on a rigid slab, with imaginary modes and those under 50 cm⁻¹ raised to that, which understates the entropy of what is loosely bound.", "°C": [200, 300, 400], "forward": {"rev-vdW-DF2_zero_point_change_to_the_top_eV": -0.13, "rev-vdW-DF2_prefactor_over_the_top_at_300_°C_per_s": "5.9e+11", "log10_rate_constant_per_s": {"rev-vdW-DF2": [9.0, 9.5, 9.8], "r²SCAN+rVV10": [8.1, 8.7, 9.2], "optB88-vdW": [8.5, 9.1, 9.5], "RPBE": [6.2, 7.2, 7.9], "range": [2.8, 2.3, 1.9], "range_without_RPBE": [0.9, 0.8, 0.6]}}, "backward": {"rev-vdW-DF2_zero_point_change_to_the_top_eV": 0.04, "rev-vdW-DF2_prefactor_over_the_top_at_300_°C_per_s": "4.7e+12", "log10_rate_constant_per_s": {"rev-vdW-DF2": [-0.5, 1.8, 3.4], "r²SCAN+rVV10": [-3.6, -0.7, 1.2], "optB88-vdW": [-2.2, 0.4, 2.2], "RPBE": [-1.8, 0.7, 2.5], "range": [3.1, 2.5, 2.2], "range_without_RPBE": [3.1, 2.5, 2.2]}}}, "in_rev-vdW-DF2": {"apart": {"Ti(NH3)Cl*": "Ti to 1 N and 4 Ti; Cl to 1 Ti", "Ti(NH2)Cl*": "Ti to 1 N and 4 Ti; Cl to 1 Ti; N to 1 Ti", "H*": "H to 1 Ti"}, "along_the_path": {"before": {"eV_against_the_top_on_the_structures_mesh": -0.38, "parting_N3–H4_Å": 1.04, "bonded": "Ti to 1 N and 4 Ti; Cl to 1 Ti"}, "top": {"eV_against_the_top_on_the_structures_mesh": 0.0, "parting_N3–H4_Å": 1.35, "bonded": "Ti to 1 N and 4 Ti; Cl to 1 Ti; N to 1 Ti; H to 1 Ti"}, "after": {"eV_against_the_top_on_the_structures_mesh": -0.71, "parting_N3–H4_Å": 2.48, "bonded": "Ti to 1 N and 4 Ti; Cl to 1 Ti; N to 1 Ti; H to 1 N"}}, "at_the_top": {"bonds_to_the_slab_Å": {"Ti1–N(s)": [1.89], "Ti1–Ti(s)": [2.76, 2.94, 2.94, 3.07], "Cl2–Ti(s)": [2.7], "N3–Ti(s)": [2.3], "H4–Ti(s)": [1.94]}, "own_bonds_Å": {"Ti1–Cl2": 2.31, "Ti1–N3": 2.21, "N3–H4": 1.35, "N3–H5": 1.03, "N3–H6": 1.03}, "bader_charge_e": 0.22, "bader_charges_e": {"Ti1": 1.1, "Cl2": -0.71, "N3": -1.24, "H4": 0.39, "H5": 0.35, "H6": 0.35}, "work_function_eV": {"clean": 3.17, "with_it": 3.15}, "d_band_centre_of_the_bonded_atoms_when_clean_eV": 0.79, "largest_move_of_a_slab_atom_Å": 0.12, "wavenumbers_cm-1": "1375i 75 99 108 146 149 291 361 391 411 485 667 758 1300 1457 1560 3290 3379", "structure_Å": "Ti1 0.00 0.00 1.85; Cl2 0.42 -2.14 2.63; N3 -0.43 2.14 2.14; H4 -0.63 3.17 1.29; H5 -1.29 2.19 2.70; H6 0.34 2.52 2.71; Ti(s) -2.11 -0.65 -0.09; Ti(s) 0.46 -2.36 -0.06; Ti(s) -0.38 1.88 -0.14; Ti(s) 2.20 0.21 -0.09; N(s) 0.04 -0.21 -0.02"}}, "run_times": ["a search for a fragment's poses with the learned potential PET-MAD (102 atoms): 389 s on 16 vCPUs (Intel Xeon).", "a search for a step's saddles with the learned potential PET-MAD (102 atoms): 918 s on 16 vCPUs (AMD EPYC).", "rev-vdW-DF2 search for a saddle and its ends in our DFT code, with the learned potential PET-MAD choosing the steps (102 atoms): 743 s on 16 vCPUs (AMD EPYC).", "rev-vdW-DF2 relaxation of a slab in our DFT code (96 atoms): 72 s on 16 vCPUs (Intel Xeon).", "rev-vdW-DF2 single point on a slab in our DFT code, with a search for lower electronic states, 3 runs (96 to 102 atoms): 50 to 317 s each on 16 vCPUs (AMD EPYC, Intel Xeon).", "r²SCAN+rVV10 single point on a slab in our DFT code, with a search for lower electronic states, 2 runs (96 to 102 atoms): 131 to 258 s each on 16 vCPUs (AMD EPYC).", "optB88-vdW single point on a slab in our DFT code, with a search for lower electronic states, 2 runs (96 to 102 atoms): 65 to 105 s each on 16 vCPUs (AMD EPYC, Intel Xeon).", "RPBE single point on a slab in our DFT code, with a search for lower electronic states, 2 runs (96 to 102 atoms): 47 to 127 s each on 16 vCPUs (Intel Xeon).", "searches for saddles and their ends with a learned potential, and not DFT (102 atoms): 21 s on one shared H100.", "rev-vdW-DF2 force constants of an adsorbate by finite differences in our DFT code (102 atoms): 547 s on 16 vCPUs (AMD EPYC)."]}